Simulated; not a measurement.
{"formula": "C6H11N2O4P", "space_group": "C222_1", "property": "effective masses", "method": {"name": "r²SCAN+rVV10 without spin–orbit coupling or phonons, as the bare bands' conductivity masses, averaged over each edge's carriers at 300 K", "program": "The DFT code and BoltzTraP2 26.3.1"}, "notes": ["A carrier's mass is the harmonic mean over directions.", "The distance to the next band is the least at one k-point, among the states within 0.1 eV of the edge.", "A density-of-states mass gives the effective density of states at 300 K, and can lie under the conductivity mass where a band isn't parabolic.", "Coordinates of k are in the reciprocal axes of the conventional cell.", "The remaining notes are on the crystal's structure and ground state.", "In a crystal of molecules, the gap in r²SCAN+rVV10 was typically 35 to 45% narrower than by G₀W₀ in our tests."], "values": {"electron_mass_mₑ": 5.7, "electron_masses_by_direction_mₑ": {"along a": 4.6, "along b": 5.2, "along c": 8.7}, "electron_density_of_states_mass_mₑ": 4.7, "effective_density_of_conduction_states_at_300_K_per_cm3": 2.6e+20, "conduction_bottom_at": "Γ", "distance_to_the_next_conduction_band_eV": 0.0, "hole_mass_mₑ": 14, "hole_masses_by_direction_mₑ": {"along a": 10, "along b": 14, "along c": 20}, "hole_density_of_states_mass_mₑ": 19, "effective_density_of_valence_states_at_300_K_per_cm3": 2.1e+21, "valence_top_at": "near k = (0.33, 0.67, 0)", "distance_to_the_next_valence_band_eV": 0.0}, "structure": {"cell": {"a": 6.039, "b": 7.397, "c": 19.107}, "sites": [["C", "8c", 0.0009, 0.1928, 0.0543], ["C", "8c", 0.0559, 0.1082, 0.1249], ["C", "8c", 0.2206, 0.3319, 0.6516], ["H", "4b", 0, 0.4452, 0.25], ["H", "8c", 0.0035, 0.3401, 0.4417], ["H", "8c", 0.0634, 0.0396, 0.8806], ["H", "8c", 0.1232, 0.1532, 0.0153], ["H", "8c", 0.1611, 0.1451, 0.4628], ["H", "8c", 0.2623, 0.1479, 0.3295], ["P", "4b", 0, 0.2566, 0.25], ["O", "8c", 0.0458, 0.3571, 0.6214], ["O", "8c", 0.2345, 0.2478, 0.7125], ["N", "8c", 0.0971, 0.16, 0.3205]], "relaxed_in": "r²SCAN+rVV10", "starting_structure": "a measured one from the Crystallography Open Database"}, "ground_state": {"method": "r²SCAN+rVV10", "program": "dft", "energy_above_hull_meV_per_atom": 243, "magnetic_order": "none"}, "notes_on_the_results": {"notes": ["The remaining notes are on the crystal's structure and ground state.", "Its volume ends 8% smaller than in the measured structure from which it began. The calculation leaves out thermal and zero-point expansion.", "Another structure of this formula, in space group Pnma, made of separate C₆H₉N₂ and H₂PO₄ groups, lies 125 meV per atom below the crystal."], "on_the_method": {"known_error": "We have no test on crystals of molecules or on bands as narrow as its electrons' and holes', whose masses depend strongly on the functional, and whose real carriers often hop as small polarons."}}, "run_times": {"this_property": ["r²SCAN+rVV10 single point with band energies, 6 runs (48 atoms, 24 k-points): from 9 s (bands at 37 k-points) to 3.2 min (bands at 320 k-points) on 16 vCPUs, summing to 7.4 min.", "BoltzTraP2, band interpolation and Boltzmann transport (48 atoms, 8 bands, 352 irreducible k-points): 5 s on 4 vCPUs (AMD EPYC).", "Together these used 2.0 vCPU-hours."]}}